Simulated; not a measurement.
{"subject": "A step of wet etching: the Si–O bond of Si(OH)₃–OSi(OH)₃, attacked in water by H₃PO₄, with 2 further water molecules", "context": "The cluster is a free molecule that stands for one site of SiO₂, with no lattice to hold it. The etchant is met in hot phosphoric acid. Clusters and etchants are crossed systematically, so this needn't be a workable etch, and one step's rate isn't a film's etch rate.", "cluster_smiles": "O[Si](O)(O)[O:2][Si:1](O)(O)O", "etchant_smiles": "[OH:3]P(O)(O)=O", "numbered_atoms": "1 is the centre, 2 leaves it, and 3 or an atom like it attacks. Protons on N, O, S and halogens are free to move, so the names are of the starting forms.", "total_charge": 0, "method": {"search": "A learned potential (OrbMol-v2), with a correction for the solvent that we fitted to DFT, searched at random for the complexes, intermediates and saddles, with protons passing directly or by way of the other molecules. It kept only paths on which the named etchant breaks the named bond, though a water may bind the centre too, and which leave the cluster's other bonds whole. So an attack by another of the molecules, on another bond or on a capping group may be faster. Most of that search ran on a quicker network that we taught to copy the potential, which then refined the lowest. All structures are closed shells, so no path by way of radicals, or of the solid's own electrons and holes, was searched.", "structures_and_vibrations": "B3LYP-D4 in PySCF, in a C-PCM continuum of water with SMD's radii (but at least 2 Å for metals), then converged the lowest candidates, followed each saddle downhill to both its ends by relaxations in short steps, and gave the vibrations, by differences of its forces. Its basis is def2-SVP on H to F, and def2-TZVP on heavier atoms without the main groups' f functions, with diffuse functions on N, chalcogens and halogens. Every structure, vibration and energy here is from DFT or beyond. ", "energies": "Final energies are single points by PySCF, in the def2-TZVPD basis with density fitting, in SMD's continuum of water at 25 °C, with SMD18's radii for Br and I and at least 2 Å for each metal. Elements past Kr have def2's scalar-relativistic core potentials, and there is no other relativity, no spin–orbit coupling and no counterpoise correction. The second continuum is C-PCM, with 1.2 times the van der Waals radii (1.32 Å for H, and at least 2.4 Å for metals) and no surface tensions. The values in a vacuum are on the same structures. There most ions with two or more negative charges don't bind their last electrons, which only the basis holds in. CCSD(T) is a composite estimate of its basis limit in a vacuum, with ωB97M-V's solvation energy added: Hartree–Fock in quadruple zeta, MP2's correlation extrapolated from triple and quadruple zeta (both by PySCF), and Psi4's DLPNO-CCSD(T) less its local MP2 in triple zeta, with its normal cut-offs, but for a tight one on pairs and looser ones on triples. The bases are jun-cc-pV(n+d)Z for H, B to F and Al to Cl, cc-pwCVnZ for the d block, and aug-cc-pwCVnZ less its highest diffuse shell for the heavier p block, with core potentials from Cu on. The d block's outer cores and the heavier p block's d shells are correlated, and other cores are frozen. On 14 small reactions of ours, the local approximation was 0.014 eV (0.6% of their mean size) from canonical CCSD(T) on average, and at most 0.04 eV (3%), and bound every complex a little too weakly.", "charges_and_bond_orders": "Charges, Wiberg's bond orders (both in intrinsic atomic orbitals) and frontier levels are ωB97M-V's in SMD. Atoms are numbered by their lines in that point's own structure, and angles are in degrees.", "free_energies": "A free energy adds to each method's energy the zero-point and thermal terms of a rigid rotor and harmonic oscillator, with Grimme's free-rotor entropy for soft modes, at 1 mol/L. Each state is the lowest arrangement that was found for it, with no symmetry number or entropy of conformers, so values are for one bond. Changes of conformer and of hydrogen bonds, the moves of protons away from an intermediate's centre or within the reactants' and products' complexes, and a metal's uptake of water are all taken to be fast.", "barriers_and_rates": "The barrier is the largest rise in free energy along the path, from the separate reactants, their complex, or any intermediate that is reached before that rise's top. B3LYP-D4, with estimated thermal terms, judges which minima off the path are so reached. But where such a minimum seemed deep enough to raise the barrier, and its way in lay within about 30 kJ/mol of that top, ωB97M-V at 25 °C settles it for all methods. Every method's barrier is along the path that is lowest by ωB97M-V, which needn't be its own lowest. Rates are Eyring's, with no tunnelling or recrossing. The continuum is that of pure water at 25 °C at every temperature, which is a rough stand-in for a hot or concentrated bath, and its own entropy is counted in the energy. Bringing molecules together costs a gas's entropy here, so a barrier from the separate reactants probably grows too fast with temperature, by roughly 15 kJ/mol in 100 K, and these rates give no reliable activation energy."}, "known_errors": "These calculations missed their check against measurements, in every method. On 31 measured rates of molecules in water, ωB97M-V's barriers are 13 kJ/mol (17%) off on average, which is over a hundredfold in rate. It orders 49 of 53 clearly different pairs of molecules' rates rightly, but its differences are about as far off as the measured ones are large. Against 19 etch rates of Si, Ge and their compounds, each taken as one site's barrier, it's 27 kJ/mol (30%) off, and orders only 16 of 21 clear pairs rightly, so it doesn't predict selectivities. Its 22 activation energies are 30 kJ/mol (51%) too low on average. No molecule tested an oxidation, fluoride's attack on Si, or any bond of Si or Ge but Si–O, and nothing tested HfO₂, ZrO₂, a low-k film or any III–V compound but AlN. For Si–O bonds, ωB97M-V's barriers are 13 kJ/mol (19%) too high on average for four methylsiloxanes with H₃O⁺ and OH⁻, but 30 (30%) too low against six etch rates of silica. In our own tests, three new searches in place of the one, with an earlier and less thorough way of following them up, moved 102 barriers by 4 kJ/mol (6%) on average, 13 of them by over 10, and by at most 26. Converging and vibrating the structures again in a triple-zeta basis on every atom moved 21 smaller cases' barriers by 1.2 kJ/mol (1.4%) on average, and by at most 4. The forces leave out the grid's response. Adding it, on a finer grid, moved 34 structures' free energies by 0.3 kJ/mol on average (0.4% of a typical barrier), and by at most 3.", "separate_reactants": {"about": "The zero of every level is the cluster alone at 1 mol/L, and the etchant together with its waters at 1 mol/L, each in the continuum. The etchant's waters are arranged as in a further search, for forms with fewer hydrogen bonds, whose softer vibrations lower the free energy. ", "cluster": {"centre": "Si6", "centre's_charge": 1.98, "centre's_neighbours": [{"atoms": "Si6–O5", "group": "O(Si), which leaves", "length_ang": 1.624, "bond_order": 0.7, "charge": -1.03, "hydrogen_bonds_accepted": 0}, {"atoms": "Si6–O7", "group": "OH", "length_ang": 1.631, "bond_order": 0.75, "charge": -0.92, "hydrogen_bonds_accepted": 0, "angle_from_the_leaving_atom": 113}, {"atoms": "Si6–O8", "group": "OH", "length_ang": 1.633, "bond_order": 0.75, "charge": -0.92, "hydrogen_bonds_accepted": 0, "angle_from_the_leaving_atom": 106}, {"atoms": "Si6–O9", "group": "OH", "length_ang": 1.634, "bond_order": 0.76, "charge": -0.92, "hydrogen_bonds_accepted": 0, "angle_from_the_leaving_atom": 110}], "highest_filled_eV": -11.518, "lowest_empty_eV": 0.468}, "etchant_with_its_waters": {"molecules": "H₃PO₄ + 2 H₂O", "highest_filled_eV": -11.094}}, "mechanism": "associative: the centre takes a new group, and the bond breaks afterwards", "lowest_path_found": [{"point": "the reactants' complex", "molecules": "Si₂H₆O₇ + H₃PO₄ + 2 H₂O", "free_energy_at_25_C_kJ_per_mol": {"ωB97M-V": 6.7, "PBE0-D3(BJ)": -3.7, "r²SCAN-D4": -5.2, "LC-ωPBE-D3(BJ)": 8.9, "ωB97M-V in C-PCM": 1.9}, "energy_without_thermal_terms_by_ωB97M-V_kJ_per_mol": -80.1, "centre": "Si6", "centre's_charge": 1.96, "centre's_neighbours": [{"atoms": "Si6–O5", "group": "O(Si), which leaves", "length_ang": 1.635, "bond_order": 0.69, "charge": -1.03, "hydrogen_bonds_accepted": 0}, {"atoms": "Si6–O7", "group": "OH", "length_ang": 1.627, "bond_order": 0.77, "charge": -0.91, "hydrogen_bonds_accepted": 0, "angle_from_the_leaving_atom": 111}, {"atoms": "Si6–O8", "group": "OH", "length_ang": 1.63, "bond_order": 0.77, "charge": -0.93, "hydrogen_bonds_accepted": 0, "angle_from_the_leaving_atom": 109}, {"atoms": "Si6–O9", "group": "OH", "length_ang": 1.638, "bond_order": 0.73, "charge": -0.9, "hydrogen_bonds_accepted": 1, "angle_from_the_leaving_atom": 110}]}, {"point": "saddle 1", "what": "Between the two ends of its descents, Si6–O13 forms.", "unstable_mode_per_cm": "115i", "that_mode_mostly_changes": ["Si6–O13"], "free_energy_at_25_C_kJ_per_mol": {"ωB97M-V": 45.0, "PBE0-D3(BJ)": 44.2, "r²SCAN-D4": 39.6, "LC-ωPBE-D3(BJ)": 49.2, "ωB97M-V in C-PCM": 33.5}, "energy_without_thermal_terms_by_ωB97M-V_kJ_per_mol": -38.4, "centre": "Si6", "centre's_charge": 1.92, "centre's_neighbours": [{"atoms": "Si6–O5", "group": "O(Si), which leaves", "length_ang": 1.64, "bond_order": 0.69, "charge": -1.02, "hydrogen_bonds_accepted": 0}, {"atoms": "Si6–O7", "group": "OH", "length_ang": 1.662, "bond_order": 0.7, "charge": -0.88, "hydrogen_bonds_accepted": 1, "angle_from_the_leaving_atom": 115}, {"atoms": "Si6–O8", "group": "OH", "length_ang": 1.663, "bond_order": 0.7, "charge": -0.87, "hydrogen_bonds_accepted": 1, "angle_from_the_leaving_atom": 119}, {"atoms": "Si6–O9", "group": "OH", "length_ang": 1.676, "bond_order": 0.69, "charge": -0.94, "hydrogen_bonds_accepted": 0, "angle_from_the_leaving_atom": 101}, {"atoms": "Si6–O13", "group": "O(P)", "length_ang": 2.227, "bond_order": 0.22, "charge": -1.0, "hydrogen_bonds_accepted": 0, "angle_from_the_leaving_atom": 82}]}, {"point": "intermediate 1", "what": "an adduct", "molecules": "Si₂H₉PO₁₁ + 2 H₂O", "free_energy_at_25_C_kJ_per_mol": {"ωB97M-V": 44.3, "PBE0-D3(BJ)": 39.9, "r²SCAN-D4": 36.1, "LC-ωPBE-D3(BJ)": 44.5, "ωB97M-V in C-PCM": 33.3}, "energy_without_thermal_terms_by_ωB97M-V_kJ_per_mol": -40.7, "centre": "Si6", "centre's_charge": 1.89, "centre's_neighbours": [{"atoms": "Si6–O5", "group": "O(Si), which leaves", "length_ang": 1.665, "bond_order": 0.66, "charge": -1.02, "hydrogen_bonds_accepted": 0}, {"atoms": "Si6–O7", "group": "OH", "length_ang": 1.68, "bond_order": 0.68, "charge": -0.88, "hydrogen_bonds_accepted": 1, "angle_from_the_leaving_atom": 116}, {"atoms": "Si6–O8", "group": "OH", "length_ang": 1.683, "bond_order": 0.67, "charge": -0.86, "hydrogen_bonds_accepted": 1, "angle_from_the_leaving_atom": 121}, {"atoms": "Si6–O9", "group": "OH", "length_ang": 1.71, "bond_order": 0.64, "charge": -0.95, "hydrogen_bonds_accepted": 0, "angle_from_the_leaving_atom": 96}, {"atoms": "Si6–O13", "group": "O(P)", "length_ang": 1.927, "bond_order": 0.38, "charge": -0.97, "hydrogen_bonds_accepted": 0, "angle_from_the_leaving_atom": 87}]}, {"point": "saddle 2", "what": "Between the two ends of its descents, H26 moves from O15 to O5.", "unstable_mode_per_cm": "526i", "that_mode_mostly_changes": ["O5–H26", "O15–H26"], "free_energy_at_25_C_kJ_per_mol": {"ωB97M-V": 65.5, "PBE0-D3(BJ)": 62.8, "r²SCAN-D4": 57.6, "LC-ωPBE-D3(BJ)": 63.7, "ωB97M-V in C-PCM": 68.1}, "energy_without_thermal_terms_by_ωB97M-V_kJ_per_mol": -10.1, "centre": "Si6", "centre's_charge": 1.87, "centre's_neighbours": [{"atoms": "Si6–O5", "group": "O(Si), which leaves", "length_ang": 1.849, "bond_order": 0.44, "charge": -0.92, "hydrogen_bonds_accepted": 1}, {"atoms": "Si6–O7", "group": "OH", "length_ang": 1.675, "bond_order": 0.69, "charge": -0.88, "hydrogen_bonds_accepted": 1, "angle_from_the_leaving_atom": 91}, {"atoms": "Si6–O8", "group": "OH", "length_ang": 1.664, "bond_order": 0.71, "charge": -0.89, "hydrogen_bonds_accepted": 1, "angle_from_the_leaving_atom": 93}, {"atoms": "Si6–O9", "group": "OH", "length_ang": 1.662, "bond_order": 0.7, "charge": -0.89, "hydrogen_bonds_accepted": 0, "angle_from_the_leaving_atom": 86}, {"atoms": "Si6–O14", "group": "O(P)", "length_ang": 1.796, "bond_order": 0.5, "charge": -0.99, "hydrogen_bonds_accepted": 0, "angle_from_the_leaving_atom": 177}], "other_changing_bonds": [{"atoms": "O5–H26", "length_ang": 1.21, "bond_order": 0.41}, {"atoms": "O15–H26", "length_ang": 1.204, "bond_order": 0.42}]}, {"point": "intermediate 2", "what": "an adduct", "molecules": "Si₂H₉PO₁₁ + 2 H₂O", "free_energy_at_25_C_kJ_per_mol": {"ωB97M-V": 56.3, "PBE0-D3(BJ)": 55.9, "r²SCAN-D4": 52.2, "LC-ωPBE-D3(BJ)": 56.3, "ωB97M-V in C-PCM": 52.3}, "energy_without_thermal_terms_by_ωB97M-V_kJ_per_mol": -19.5, "centre": "Si6", "centre's_charge": 1.89, "centre's_neighbours": [{"atoms": "Si6–O5", "group": "OH(Si), which leaves", "length_ang": 1.956, "bond_order": 0.34, "charge": -0.85, "hydrogen_bonds_accepted": 0}, {"atoms": "Si6–O7", "group": "OH", "length_ang": 1.655, "bond_order": 0.72, "charge": -0.9, "hydrogen_bonds_accepted": 0, "angle_from_the_leaving_atom": 83}, {"atoms": "Si6–O8", "group": "OH", "length_ang": 1.653, "bond_order": 0.73, "charge": -0.91, "hydrogen_bonds_accepted": 0, "angle_from_the_leaving_atom": 85}, {"atoms": "Si6–O9", "group": "OH", "length_ang": 1.665, "bond_order": 0.7, "charge": -0.87, "hydrogen_bonds_accepted": 1, "angle_from_the_leaving_atom": 89}, {"atoms": "Si6–O14", "group": "O(P)", "length_ang": 1.759, "bond_order": 0.54, "charge": -0.98, "hydrogen_bonds_accepted": 0, "angle_from_the_leaving_atom": 180}]}, {"point": "saddle 3", "what": "Between the two ends of its descents, Si6–O5 breaks.", "unstable_mode_per_cm": "117i", "that_mode_mostly_changes": ["O5–Si6"], "free_energy_at_25_C_kJ_per_mol": {"ωB97M-V": 73.0, "PBE0-D3(BJ)": 76.2, "r²SCAN-D4": 72.1, "LC-ωPBE-D3(BJ)": 77.9, "ωB97M-V in C-PCM": 69.3}, "energy_without_thermal_terms_by_ωB97M-V_kJ_per_mol": -3.3, "centre": "Si6", "centre's_charge": 1.92, "centre's_neighbours": [{"atoms": "Si6–O5", "group": "OH(Si), which leaves", "length_ang": 2.309, "bond_order": 0.19, "charge": -0.88, "hydrogen_bonds_accepted": 0}, {"atoms": "Si6–O7", "group": "OH", "length_ang": 1.676, "bond_order": 0.69, "charge": -0.9, "hydrogen_bonds_accepted": 1, "angle_from_the_leaving_atom": 171}, {"atoms": "Si6–O8", "group": "OH", "length_ang": 1.635, "bond_order": 0.78, "charge": -0.89, "hydrogen_bonds_accepted": 0, "angle_from_the_leaving_atom": 79}, {"atoms": "Si6–O9", "group": "OH", "length_ang": 1.649, "bond_order": 0.73, "charge": -0.88, "hydrogen_bonds_accepted": 1, "angle_from_the_leaving_atom": 80}, {"atoms": "Si6–O14", "group": "O(P)", "length_ang": 1.658, "bond_order": 0.62, "charge": -0.97, "hydrogen_bonds_accepted": 0, "angle_from_the_leaving_atom": 75}], "other_imaginary_modes_counted_as_real_per_cm": ["36i"]}, {"point": "the products' complex", "molecules": "SiH₅PO₇ + SiH₄O₄ + 2 H₂O", "free_energy_at_25_C_kJ_per_mol": {"ωB97M-V": 19.9, "PBE0-D3(BJ)": 10.2, "r²SCAN-D4": 10.5, "LC-ωPBE-D3(BJ)": 20.0, "ωB97M-V in C-PCM": 16.8}, "energy_without_thermal_terms_by_ωB97M-V_kJ_per_mol": -59.7, "centre": "Si6", "centre's_charge": 1.96, "centre's_neighbours": [{"atoms": "Si6–O5", "group": "OH(Si), which leaves", "length_ang": 3.508, "bond_order": 0, "charge": -0.88, "hydrogen_bonds_accepted": 1}, {"atoms": "Si6–O7", "group": "OH", "length_ang": 1.635, "bond_order": 0.74, "charge": -0.89, "hydrogen_bonds_accepted": 1}, {"atoms": "Si6–O8", "group": "OH", "length_ang": 1.62, "bond_order": 0.78, "charge": -0.92, "hydrogen_bonds_accepted": 0}, {"atoms": "Si6–O9", "group": "OH", "length_ang": 1.618, "bond_order": 0.79, "charge": -0.93, "hydrogen_bonds_accepted": 0}, {"atoms": "Si6–O14", "group": "O(P)", "length_ang": 1.657, "bond_order": 0.64, "charge": -0.98, "hydrogen_bonds_accepted": 0}]}], "barrier": {"at_25_C_kJ_per_mol": {"ωB97M-V": 73.0, "PBE0-D3(BJ)": 79.9, "r²SCAN-D4": 77.3, "LC-ωPBE-D3(BJ)": 77.9, "ωB97M-V in C-PCM": 69.3}, "range_over_the_methods_kJ_per_mol": 10.6, "that_range_as_percent_of_ωB97M-V's_barrier": 15, "by_ωB97M-V_it_runs": "from the separate reactants to saddle 3", "its_parts_by_ωB97M-V_kJ_per_mol": {"energy_in_a_vacuum": -24.5, "the_continuum": 21.2, "zero_point_energy": 13.0, "thermal_enthalpy": -4.8, "minus_T_times_entropy": 68.2}, "the_same_rise_by_the_structures'_B3LYP-D4_kJ_per_mol": 66.8}, "rates": [{"celsius": 25, "barrier_by_ωB97M-V_kJ_per_mol": 73.0, "log10_of_the_rate_per_second_with_1_mol_per_L_of_etchant": {"ωB97M-V": 0.0, "PBE0-D3(BJ)": -1.2, "r²SCAN-D4": -0.7, "LC-ωPBE-D3(BJ)": -0.8, "ωB97M-V in C-PCM": 0.7}, "log10_of_the_dilute_rate_constant_from_the_separate_reactants_by_ωB97M-V_L_per_mol_s": 0.0}, {"celsius": 80, "barrier_by_ωB97M-V_kJ_per_mol": 85.4, "log10_of_the_rate_per_second_with_1_mol_per_L_of_etchant": {"ωB97M-V": 0.2, "PBE0-D3(BJ)": -0.2, "r²SCAN-D4": 0.4, "LC-ωPBE-D3(BJ)": -0.5, "ωB97M-V in C-PCM": 0.8}}, {"celsius": 160, "barrier_by_ωB97M-V_kJ_per_mol": 103.3, "log10_of_the_rate_per_second_with_1_mol_per_L_of_etchant": {"ωB97M-V": 0.5, "PBE0-D3(BJ)": 0.1, "r²SCAN-D4": 0.6, "LC-ωPBE-D3(BJ)": -0.1, "ωB97M-V in C-PCM": 0.9}}], "another_path": {"mechanism": "associative: the centre takes a new group, and the bond breaks afterwards", "points": ["the reactants' complex", "saddle 1", "intermediate 1", {"point": "saddle 4", "what": "Between the two ends of its descents, Si6–O5 breaks and H26 moves from O15 to O5.", "unstable_mode_per_cm": "465i", "that_mode_mostly_changes": ["O5–H26", "O15–H26"], "free_energy_at_25_C_kJ_per_mol": {"ωB97M-V": 74.8, "PBE0-D3(BJ)": 67.6, "r²SCAN-D4": 61.3, "LC-ωPBE-D3(BJ)": 71.7, "ωB97M-V in C-PCM": 69.9}, "energy_without_thermal_terms_by_ωB97M-V_kJ_per_mol": -5.6, "centre": "Si6", "centre's_charge": 1.89, "centre's_neighbours": [{"atoms": "Si6–O5", "group": "O(Si), which leaves", "length_ang": 1.946, "bond_order": 0.38, "charge": -0.95, "hydrogen_bonds_accepted": 1}, {"atoms": "Si6–O7", "group": "OH", "length_ang": 1.667, "bond_order": 0.7, "charge": -0.89, "hydrogen_bonds_accepted": 0, "angle_from_the_leaving_atom": 85}, {"atoms": "Si6–O8", "group": "OH", "length_ang": 1.656, "bond_order": 0.74, "charge": -0.91, "hydrogen_bonds_accepted": 0, "angle_from_the_leaving_atom": 88}, {"atoms": "Si6–O9", "group": "OH", "length_ang": 1.721, "bond_order": 0.61, "charge": -0.9, "hydrogen_bonds_accepted": 1, "angle_from_the_leaving_atom": 176}, {"atoms": "Si6–O14", "group": "O(P)", "length_ang": 1.686, "bond_order": 0.59, "charge": -0.98, "hydrogen_bonds_accepted": 0, "angle_from_the_leaving_atom": 86}], "other_changing_bonds": [{"atoms": "O5–H26", "length_ang": 1.276, "bond_order": 0.35}, {"atoms": "O15–H26", "length_ang": 1.156, "bond_order": 0.47}]}, "the products' complex"], "barrier_at_25_C_kJ_per_mol": {"ωB97M-V": 74.8, "PBE0-D3(BJ)": 71.2, "r²SCAN-D4": 66.5, "LC-ωPBE-D3(BJ)": 71.7, "ωB97M-V in C-PCM": 69.9}}, "net_reaction": {"about": "That bond's reaction with the neutral reagent, between separate molecules in the continuum with no explicit water, each at 1 mol/L but for water, which is pure. Against eight measured equilibria, ωB97M-V's net reactions are 28 kJ/mol (109%) too favourable for the four in which HF replaces a borate's OH, and 6 (47%) off on average for the rest.", "smiles": "O=P(O)(O)O + O[Si](O)(O)O[Si](O)(O)O >> O=P(O)(O)O[Si](O)(O)O + O[Si](O)(O)O", "free_energy_at_25_C_kJ_per_mol": {"ωB97M-V": 7.5, "PBE0-D3(BJ)": 7.2, "r²SCAN-D4": 7.6, "LC-ωPBE-D3(BJ)": 7.4, "CCSD(T)": 7.5, "ωB97M-V in C-PCM": 6.6}, "energy_without_thermal_terms_by_ωB97M-V_kJ_per_mol": 7.2}, "other_saddles_or_held_points": {"about": "These are the structures' own B3LYP-D4 energies, with no thermal terms, above the reactants' complex. None is on the paths above.", "list": [{"between": ["the reactants' complex", "an adduct"], "is_a_saddle": true, "energy_kJ_per_mol": 70.8, "changing_bonds_ang": ["Si–O 2.08", "O–H 1.37", "O–H 1.08"]}, {"between": ["the products' complex", "an adduct"], "is_a_saddle": true, "energy_kJ_per_mol": 102.0, "changing_bonds_ang": ["O–Si 1.96", "O–H 1.14", "O–H 1.42", "O–H 1.28", "O–H 1.43", "O–H 1.06", "O–H 1.06"]}]}, "starts_in_the_search": 9577, "series": ["Si–OSi(OH)₃, with OH or F on the centre, in which what changes is the number of F groups on the centre", "Si(OH)–OSi(OH)₃, with OH or OSi(OH)₃ on the centre, in which what changes is the number of OSi(OH)₃ groups on the centre", "Si(OH)₃ bound to another Si through O, in which what changes is the group that leaves", "Si(OH)₃ bound to a glass's dopant through O, in which what changes is the group that leaves", "Si–OSi(OH)₃, with OH or CH₃ on the centre, in which what changes is the number of CH₃ groups on the centre", "M(OH)₃–OM(OH)₃, in which what changes is the element M", "M(OH)₃–OSi(OH)₃, in which what changes is the element M", "Si(OH)₃–OSi(OH)₃ with each etchant"], "structures_ang": {"the separate cluster": ["O -1.557 0.473 2.389", "Si -0.546 -0.387 1.442", "O -1.241 -1.705 0.764", "O 0.661 -0.760 2.476", "O -0.027 0.503 0.187", "Si 0.542 0.548 -1.333", "O -0.601 0.223 -2.450", "O 1.672 -0.627 -1.416", "O 1.112 2.045 -1.658", "H -2.380 0.815 2.008", "H -1.608 -2.391 1.341", "H 1.400 -1.299 2.157", "H -1.300 0.872 -2.620", "H 2.145 -0.771 -2.250", "H 1.728 2.463 -1.038"], "the reactants' complex": ["O 1.271 3.539 -0.717", "Si 0.605 2.120 -0.269", "O 0.063 1.267 -1.570", "O -0.648 2.543 0.669", "O 1.688 1.195 0.522", "Si 2.059 -0.270 1.147", "O 2.913 -0.112 2.523", "O 2.916 -1.118 0.049", "O 0.687 -1.041 1.601", "O -0.862 -1.858 -0.465", "P -2.228 -1.278 -0.632", "O -2.231 -0.002 -1.546", "O -2.958 -0.956 0.709", "O -3.288 -2.249 -1.281", "O -1.485 0.483 2.283", "O 1.201 -1.092 -2.088", "H 1.955 3.546 -1.403", "H 0.599 0.490 -1.892", "H -1.018 1.866 1.285", "H 3.714 0.433 2.528", "H 2.484 -1.200 -0.835", "H 0.126 -1.422 0.875", "H 0.426 -1.541 -1.672", "H -1.375 0.533 -1.556", "H -2.432 -0.386 1.368", "H -1.756 0.622 3.204", "H -0.663 -0.064 2.303", "H -3.061 -2.581 -2.167", "H 1.299 -1.467 -2.976"], "saddle 1": ["O 1.733 -0.603 1.571", "Si 1.575 -1.619 0.322", "O 2.363 -3.022 0.629", "O 2.394 -0.979 -0.965", "O 0.028 -1.971 -0.035", "Si -1.434 -1.323 -0.400", "O -2.121 -0.423 0.817", "O -1.731 -0.861 -1.970", "O -2.402 -2.691 -0.414", "O -0.104 3.016 -1.169", "P 0.213 1.533 -1.502", "O 1.770 1.478 -1.725", "O -0.223 0.545 -0.475", "O -0.490 1.260 -2.883", "O -0.328 0.991 2.365", "O 0.116 3.484 1.321", "H 0.994 -0.002 1.845", "H 1.994 -3.630 1.286", "H 2.594 -1.561 -1.716", "H -2.867 -0.862 1.254", "H -2.278 -1.482 -2.475", "H -2.250 -3.343 0.284", "H -1.061 0.442 -2.778", "H 2.132 0.568 -1.510", "H -1.051 0.547 1.859", "H -0.563 0.906 3.302", "H -0.036 2.604 1.754", "H 1.016 3.745 1.571", "H 0.017 3.255 -0.165"], "intermediate 1": ["O 1.755 -0.585 1.590", "Si 1.596 -1.616 0.350", "O 2.385 -3.017 0.654", "O 2.422 -0.959 -0.930", "O 0.049 -1.945 -0.016", "Si -1.362 -1.168 -0.437", "O -2.135 -0.339 0.802", "O -1.727 -0.847 -2.048", "O -2.353 -2.561 -0.423", "O -0.225 2.937 -1.117", "P 0.142 1.495 -1.523", "O 1.700 1.458 -1.664", "O -0.309 0.443 -0.545", "O -0.518 1.249 -2.920", "O -0.328 0.971 2.370", "O 0.167 3.423 1.314", "H 1.001 -0.007 1.877", "H 2.003 -3.641 1.290", "H 2.615 -1.529 -1.691", "H -2.850 -0.846 1.214", "H -2.287 -1.512 -2.476", "H -2.172 -3.188 0.290", "H -1.091 0.418 -2.846", "H 2.084 0.550 -1.452", "H -1.073 0.544 1.873", "H -0.554 0.900 3.310", "H 0.001 2.552 1.765", "H 1.095 3.640 1.497", "H -0.031 3.181 -0.110"], "saddle 2": ["O 2.249 1.018 2.679", "Si 0.661 0.652 2.550", "O -0.180 1.783 3.367", "O 0.215 -0.738 3.282", "O 0.188 0.672 0.959", "Si 0.767 -0.478 -0.368", "O 1.269 0.815 -1.306", "O -0.771 -1.048 -0.651", "O 1.742 -1.154 0.796", "O 1.329 -0.310 -3.747", "P 1.050 -1.741 -3.105", "O 1.749 -2.796 -3.864", "O -0.526 -1.962 -3.136", "O 1.419 -1.605 -1.605", "O -1.627 2.151 0.378", "O -3.180 0.032 0.288", "H 2.850 0.483 2.136", "H 0.012 2.720 3.219", "H 0.528 -1.556 2.866", "H 1.098 1.704 -0.963", "H -1.556 -0.655 -0.213", "H 2.308 -1.886 0.511", "H 1.323 0.386 -3.040", "H -3.545 -0.228 1.149", "H -0.921 -1.655 -2.273", "H -0.688 1.450 0.656", "H -1.490 2.556 -0.495", "H -2.370 1.486 0.282", "H -3.900 -0.096 -0.351"], "intermediate 2": ["O -4.053 0.029 1.351", "Si -2.511 0.545 1.342", "O -1.782 0.010 2.698", "O -2.650 2.162 1.200", "O -1.743 -0.105 0.004", "Si 0.137 0.185 -0.449", "O 0.077 1.227 0.835", "O -0.427 0.626 -1.939", "O 0.413 -1.431 -0.159", "O 3.803 2.006 -1.217", "P 3.071 1.064 -0.170", "O 4.078 -0.111 0.073", "O 2.728 1.873 1.030", "O 1.825 0.457 -0.863", "O -3.125 -1.270 -1.798", "O 2.897 -2.354 0.454", "H -4.254 -0.885 1.601", "H -0.832 0.195 2.771", "H -1.820 2.635 1.027", "H -2.318 -0.558 -0.718", "H 0.269 0.850 -2.574", "H -0.343 -1.949 0.153", "H 4.156 1.559 -2.007", "H 3.647 -1.032 0.232", "H 0.939 1.620 1.104", "H -3.317 -0.669 -2.536", "H -3.995 -1.548 -1.467", "H 3.163 -3.021 -0.199", "H 1.966 -2.110 0.219"], "saddle 3": ["O -2.670 -1.293 2.176", "Si -1.855 -0.773 0.853", "O -2.161 -1.841 -0.347", "O -2.447 0.705 0.520", "O -0.245 -0.694 1.202", "Si 1.477 -0.239 -0.268", "O 2.552 0.063 -1.517", "O 1.982 -1.655 0.375", "O 1.558 1.105 0.684", "O 0.843 -0.238 -3.628", "P -0.364 0.091 -2.667", "O -0.548 1.647 -2.706", "O -1.571 -0.688 -3.009", "O 0.113 -0.241 -1.211", "O -0.642 2.608 -0.270", "O 0.629 -0.868 3.689", "H -2.653 -2.236 2.395", "H -2.009 -1.561 -1.272", "H -1.833 1.435 0.269", "H 3.508 0.015 -1.376", "H 2.751 -2.057 -0.059", "H 2.347 1.654 0.544", "H 1.711 -0.081 -3.177", "H -0.618 2.103 -1.805", "H 0.134 -0.302 4.303", "H 0.177 2.314 0.186", "H -0.745 3.555 -0.085", "H 0.531 -1.764 4.049", "H 0.050 -0.763 2.155"], "the products' complex": ["O 0.086 -4.581 0.836", "Si 0.045 -2.969 0.575", "O -0.266 -2.174 1.946", "O -1.071 -2.715 -0.605", "O 1.476 -2.417 -0.022", "Si 1.542 1.074 -0.361", "O 2.113 2.595 -0.185", "O 2.680 0.024 0.117", "O 1.056 0.939 -1.898", "O -1.800 -0.001 1.814", "P -1.274 1.107 0.978", "O -2.020 1.325 -0.385", "O -1.361 2.477 1.713", "O 0.235 0.838 0.629", "O 0.008 4.355 0.603", "O -1.260 -0.459 -2.133", "H 0.576 -4.934 1.593", "H -0.834 -1.355 1.928", "H -1.966 -3.071 -0.486", "H 2.819 2.768 0.458", "H 2.378 -0.916 0.154", "H 0.254 0.396 -2.102", "H -1.846 0.624 -1.094", "H 1.861 -2.872 -0.788", "H -0.866 3.258 1.269", "H -0.425 4.739 -0.176", "H 0.796 3.885 0.255", "H -1.731 -0.612 -2.966", "H -1.205 -1.329 -1.666"], "saddle 4": ["O -0.216 -0.116 -3.488", "Si 0.944 -0.028 -2.343", "O 2.287 0.593 -3.030", "O 1.384 -1.499 -1.737", "O 0.483 0.840 -1.040", "Si -1.145 0.694 0.017", "O -1.601 -0.448 -1.108", "O -1.366 2.317 -0.230", "O -2.508 0.525 1.053", "O 0.780 -2.078 0.780", "P 0.879 -0.850 1.762", "O 2.255 -0.282 1.869", "O 0.336 -1.387 3.119", "O -0.138 0.226 1.286", "O 2.328 1.763 0.239", "O -2.214 -1.128 3.178", "H -1.091 -0.304 -3.100", "H 2.224 1.419 -3.533", "H 1.684 -2.209 -2.325", "H -2.431 -0.903 -0.901", "H -0.742 2.721 -0.850", "H -3.355 0.848 0.717", "H 1.062 -1.911 -0.167", "H -2.406 -0.537 2.400", "H -0.694 -1.345 3.189", "H 1.434 1.397 -0.397", "H 2.425 1.046 0.949", "H 2.089 2.590 0.692", "H -2.689 -1.954 3.000"]}, "run_times": ["search by a learned potential (OrbMol-v2) plus a model of solvation (29 atoms): 782 s on 32 vCPUs (Intel Xeon).", "convergence of saddles, with the descents to their ends, by B3LYP-D4 in C-PCM water, in PySCF, 6 runs (29 atoms): 842 to 1,265 s each on 16 vCPUs (AMD EPYC, Intel Xeon).", "relaxation of the lowest candidates by B3LYP-D4 in C-PCM water, in PySCF, 5 runs (29 atoms): 139 to 922 s each on 16 vCPUs (AMD EPYC, Intel Xeon).", "vibrations by B3LYP-D4 in C-PCM water, in PySCF, 9 runs (29 atoms): 647 to 1,050 s each on 32 vCPUs (AMD EPYC, Intel Xeon).", "def2-TZVPD single points in PySCF, in four functionals in SMD water, and in ωB97M-V also in C-PCM and a vacuum, 11 runs (29 atoms): 682 to 1,333 s each on 8 vCPUs (AMD EPYC, Intel Xeon).", "search by a learned potential (OrbMol-v2) plus a model of solvation, 4 runs (14 to 15 atoms): 152 to 445 s each on 16 vCPUs (AMD EPYC).", "relaxation of the lowest candidates by B3LYP-D4 in C-PCM water, in PySCF, 2 runs (14 to 15 atoms): 173 to 308 s each on 8 vCPUs (Intel Xeon).", "vibrations by B3LYP-D4 in C-PCM water, in PySCF, 4 runs (14 to 15 atoms): 88 to 196 s each on 16 vCPUs (AMD EPYC).", "relaxation of the lowest candidates by B3LYP-D4 in C-PCM water, in PySCF, 4 runs (8 to 14 atoms): 57 to 160 s each on 4 vCPUs (AMD EPYC).", "def2-TZVPD single points in PySCF, in four functionals in SMD water, and in ωB97M-V also in C-PCM and a vacuum, 6 runs (8 to 15 atoms): 118 to 320 s each on 4 vCPUs (AMD EPYC, Intel Xeon).", "search by a learned potential (OrbMol-v2) plus a model of solvation, 2 runs (8 to 9 atoms): 161 to 208 s each on 4 vCPUs (AMD EPYC).", "vibrations by B3LYP-D4 in C-PCM water, in PySCF, 2 runs (8 to 9 atoms): 62 to 79 s each on 4 vCPUs (AMD EPYC)."]}